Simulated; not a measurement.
{"formula": "NiP4O11", "space_group": "P-1", "property": "band gap and magnetic moments under pressure", "method": {"name": "r²SCAN+U (U = 2.4 eV on Ni), from cells of slightly less and more volume with the shape and atoms relaxed, at 0 K", "program": "dft", "known_error": "In our tests of r²SCAN on nine mostly stiff crystals without moments, the gap's dE/d ln V was on average 1.0 eV from the measured one and its dE/dP 7 meV per GPa, though a soft crystal's error per GPa can be many times that, and those tests say nothing of a magnet's slopes."}, "notes": ["The remaining notes are on the crystal's structure and ground state.", "A real form can lie above another if it is made at high pressure or temperature. DFT can also misrank two forms, as r²SCAN puts rutile above anatase, and hcp Co above bcc.", "In our tests on oxides of divalent Mn or Ni, the gap in r²SCAN with a U was mostly too narrow, by up to 1.8 eV.", "r²SCAN+U can choose the wrong magnetic order, or give one to a crystal that really has none."], "caution": "Some of these results are doubtful; see the notes after them.", "values": {"gap_slope_with_pressure_meV_per_GPa": 21.6, "gap_slope_with_log_volume_eV": -0.86, "least_direct_gap_slope_with_log_volume_eV": -1.64, "log_moment_slope_with_log_volume": -0.03, "hydrostatic_bulk_modulus_GPa": 39.7}, "structure": {"cell": {"a": 9.082, "b": 9.118, "c": 10.604, "alpha": 108.9, "beta": 108.04, "gamma": 91.09}, "sites": [["Ni", "2i", 0.2296, 0.2716, 0.0037], ["Ni", "2i", 0.256, 0.7823, 0.5182], ["P", "2i", 0.0902, 0.9011, 0.257], ["P", "2i", 0.0919, 0.2272, 0.4136], ["P", "2i", 0.0915, 0.4502, 0.2548], ["P", "2i", 0.2399, 0.5725, 0.8892], ["P", "2i", 0.2618, 0.917, 0.0553], ["P", "2i", 0.4139, 0.1088, 0.786], ["P", "2i", 0.435, 0.2498, 0.573], ["P", "2i", 0.442, 0.5915, 0.7268], ["O", "2i", 0.031, 0.7597, 0.5238], ["O", "2i", 0.0607, 0.2008, 0.8103], ["O", "2i", 0.0685, 0.0839, 0.2754], ["O", "2i", 0.0817, 0.3352, 0.1159], ["O", "2i", 0.0878, 0.5203, 0.7557], ["O", "2i", 0.1316, 0.3692, 0.3745], ["O", "2i", 0.1779, 0.8617, 0.1416], ["O", "2i", 0.1953, 0.6, 0.3236], ["O", "2i", 0.1955, 0.0353, 0.9974], ["O", "2i", 0.2023, 0.9099, 0.3945], ["O", "2i", 0.2451, 0.5102, 0.0012], ["O", "2i", 0.2509, 0.2237, 0.5286], ["O", "2i", 0.2617, 0.7584, 0.9354], ["O", "2i", 0.2898, 0.9808, 0.6873], ["O", "2i", 0.313, 0.6476, 0.6381], ["O", "2i", 0.3723, 0.5245, 0.8248], ["O", "2i", 0.3907, 0.2337, 0.9053], ["O", "2i", 0.4059, 0.312, 0.1877], ["O", "2i", 0.436, 0.9707, 0.1513], ["O", "2i", 0.479, 0.4301, 0.6293], ["O", "2i", 0.4886, 0.1955, 0.7029], ["O", "2i", 0.4976, 0.8236, 0.5375]], "relaxed_in": "r²SCAN+U (U = 2.4 eV on Ni)", "starting_structure": "a measured one from the Crystallography Open Database"}, "ground_state": {"method": "r²SCAN+U", "program": "dft", "energy_above_hull_meV_per_atom": 6, "band_gap_eV": 4.61, "magnetic_order": "ferromagnetic", "kind_of_order_is_decided_in_this_method": false}, "notes_on_the_results": {"notes": ["With 2% less and more volume (steps of 0.02 in ln V), and the shape and atoms relaxed, in the same magnetic order, the pressure changes by +0.83 and −0.76 GPa, which is a bulk modulus of 39.7 GPa. Each 1% of volume changes a by 0.34%, b by 0.32% and c by 0.41%, and the angles too.", "The r²SCAN+U gap changes by +17 meV when squeezed and by −18 meV when stretched, so dE/d ln V is −0.86 eV and dE/dP is 21.6 meV per GPa.", "The least direct gap changes by +32 meV when squeezed and by −34 meV when stretched, so its dE/d ln V is −1.64 eV and its dE/dP is 41.3 meV per GPa.", "The integral of the spin density's size, which is 0.13 μB per atom, changes by +0.05% when squeezed and by −0.06% when stretched, so d ln m/d ln V is −0.03. The net moment doesn't change.", "A slope of under 1 eV in the volume is within the method's error, so even its sign is unsure.", "The remaining notes are on the crystal's structure and ground state.", "The crystal lies 6 meV per atom above another structure of this formula, a measured one (COD 2003539) in space group P2_1/c.", "The magnetic order is undecided, since the lowest states are too close to rank with confidence."]}, "run_times": {"this_property": ["r²SCAN+U relaxation in a fixed cell, 9 runs (64 atoms, 48 k-points, spin-polarised): from 1.8 min (3 steps) to 4.5 min (7 steps) on 16 vCPUs (AMD EPYC), summing to 31 min.", "r²SCAN+U single point with band energies, 3 runs (64 atoms, 48 k-points, bands at 64 k-points, spin-polarised): 78 s to 2.1 min each on 16 vCPUs (AMD EPYC), summing to 5.2 min.", "Together these used 9.6 vCPU-hours."]}}